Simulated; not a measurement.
{"formula": "RbMn3AlO8", "space_group": "Cm", "property": "effective masses", "method": {"name": "r²SCAN+U without spin–orbit coupling or phonons, as the bare bands' conductivity masses, averaged over each edge's carriers at 300 K", "program": "The DFT code and BoltzTraP2 26.3.1"}, "notes": ["A carrier's mass is the harmonic mean over directions.", "The distance to the next band is the least at one k-point, among the states within 0.1 eV of the edge.", "The moments are held in their order, which a real crystal may have lost at 300 K. Another order, even of nearly the same energy, can halve or double a heavy mass.", "Values are capped at 50 mₑ. A heavier mass is only rough, and the interpolation's noise can make it far too light.", "These masses can depend strongly on the U, and with the same U two codes differed by a quarter in one of our tests. Real carriers in such a crystal may hop as small polarons, which are left out.", "The remaining notes are on the crystal's structure and ground state.", "In our tests on oxides, the gap in r²SCAN with a U missed measured ones by 0.5 eV on average, and was about as often too wide as too narrow.", "r²SCAN+U can choose the wrong magnetic order, or give one to a crystal that really has none."], "caution": "Some of these results are doubtful; see the notes after them.", "values": {"electron_mass_mₑ": 12, "electron_masses_by_direction_mₑ": {"along b": 5.5, "along a": 14, "normal to the ab plane": "over 50"}, "electron_density_of_states_mass_mₑ": 12, "effective_density_of_conduction_states_at_300_K_per_cm3": 1.1e+21, "distance_to_the_next_conduction_band_of_its_spin_eV": 0.06, "hole_mass_mₑ": 15, "hole_masses_by_direction_mₑ": {"along b": 8.7, "at 4° from the normal to the ab plane": 20, "at 4° from a": 30}, "hole_density_of_states_mass_mₑ": 9.3, "effective_density_of_valence_states_at_300_K_per_cm3": 7.1e+20, "distance_to_the_next_valence_band_of_its_spin_eV": 0.11}, "structure": {"cell": {"a": 13.772, "b": 2.891, "c": 9.746, "beta": 134.85}, "sites": [["Rb", "2a", 0, 0, 0], ["Mn", "2a", 0.1591, 0, 0.8251], ["Mn", "2a", 0.3379, 0, 0.4829], ["Mn", "2a", 0.6681, 0, 0.5143], ["Al", "2a", 0.8519, 0, 0.1877], ["O", "2a", 0.0449, 0, 0.3766], ["O", "2a", 0.2989, 0, 0.6418], ["O", "2a", 0.336, 0, 0.2933], ["O", "2a", 0.346, 0, 0.0506], ["O", "2a", 0.6555, 0, 0.9484], ["O", "2a", 0.6695, 0, 0.7083], ["O", "2a", 0.7058, 0, 0.3582], ["O", "2a", 0.9602, 0, 0.6208]], "relaxed_in": "r²SCAN+U (U = 1.7 eV on Mn)", "starting_structure": "a guess, made by putting other elements into another crystal's structure, and relaxing or resizing it with learned potentials"}, "ground_state": {"method": "r²SCAN+U", "program": "dft", "energy_above_hull_meV_per_atom": 0, "magnetic_order": "antiferromagnetic"}, "notes_on_the_results": {"notes": ["Electrons: 5.45 mₑ along b, 14.0 along a and 470 normal to the ab plane, with a harmonic mean of 11.7. Their density-of-states mass, with all bands and valleys, is 12.4 mₑ. At the edge's own wavevector, the next band of its spin lies 0.21 eV higher. Among the states within 0.1 eV of the edge, that vertical distance falls to about 0.06 eV.", "HSE06 puts a band edge in another valley, so the masses may differ from these.", "The magnetic cell is twice as large as the crystal's primitive cell. That folds the bands, so the next band can be the same one, brought from another wavevector."], "on_the_method": {"known_error": "We have no test on magnets or on bands as narrow as its electrons' and holes', whose masses depend strongly on the functional and the U, and whose real carriers often hop as small polarons."}}, "run_times": {"this_property": ["r²SCAN+U single point with band energies, 5 runs (26 atoms, 160 k-points, spin-polarised): from 20 s (bands at 1 k-point) to 1.7 min (bands at 320 k-points) on 16 vCPUs (AMD EPYC), summing to 5.3 min.", "BoltzTraP2, band interpolation and Boltzmann transport (26 atoms, 16 bands, 304 irreducible k-points): 5 s on 4 vCPUs (AMD EPYC).", "Together these used 86 vCPU-minutes."]}}